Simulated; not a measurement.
{"formula": "Ca5MgZn2", "space_group": "I4/mcm", "property": "surface energy and work function", "of": {"face": "(1 0 1)", "termination": "half a plane of Ca, with Ca at 0.19 Å and Zn at 0.84 Å beneath it as cut"}, "method": {"name": "r²SCAN on a slab", "program": "dft", "known_error": "In our r²SCAN tests, work functions were 0.2 eV too low on average and up to 0.7 (37 faces of 16 crystals), and five elements' mean surface energies within 21% of measurement; compounds' are untested."}, "notes": ["The surface stress is rough: in our test on one face of a metal, it went from 0.8 to 1.9 N/m with the mesh and the thickness.", "The cut leaves half of one plane on each side, and a face that ends in a whole plane can have very different values.", "The cut breaks 11.4 Ca–Ca (3.71 to 3.86 Å), 8.6 Ca–Zn (3.16 to 3.28 Å), 7.1 Ca–Mg (3.47 to 3.77 Å) and 1.4 Zn–Zn (2.70 Å) bonds per nm², for the two new faces together.", "The slab is bare and stoichiometric. A learned potential (PET-OMat) chose its cut and starting positions, from which r²SCAN relaxed it. A reconstruction may have been missed, and no other thickness was tried."], "structure": {"cell": {"a": 8.185, "c": 15.062}, "sites": [["Ca", "4c", 0, 0, 0], ["Ca", "16l", 0.1667, 0.6667, 0.1401], ["Mg", "4a", 0, 0, 0.25], ["Zn", "8h", 0.3833, 0.8833, 0]], "relaxed_in": "r²SCAN", "starting_structure": "a calculated one from the Alexandria database", "slab": {"atoms": 64, "thickness_A": 14.4, "surface_cell": {"a": 9.5, "b": 14.97, "gamma": 99.4}}}, "values": {"surface_energy_J_per_m2": 0.69, "work_function_eV": 2.73, "tensile_surface_stress_averaged_over_directions_N_per_m": 0.2, "outer_atoms_move_out_from_slab_middle_A": {"Ca": -0.17}}, "ground_state": {"method": "r²SCAN", "program": "dft", "energy_above_hull_meV_per_atom": 5, "magnetic_order": "none"}, "notes_on_the_results": {"notes": ["Another cut of this face gives 0.69 J/m², as the mean of its two sides."]}, "run_times": {"this_property": ["The learned potential PET-OMat, first guess at the structure, which DFT may not use (16 atoms): 7 s on 4 vCPUs (Intel Xeon).", "The learned potential PET-OMat, screening and relaxations of candidate slabs, 3 runs (at most 112 atoms): from 52 s (1 face) to 5.4 min (13 faces) on 16 vCPUs (AMD EPYC), summing to 7.4 min.", "r²SCAN relaxation in a fixed cell, 7 runs (cell with vacuum): from 48 s (32 atoms, 25 k-points, 4 steps) to 5.7 min (64 atoms, 12 k-points, 4 steps) on 16 vCPUs (Intel Xeon), summing to 13 min.", "r²SCAN single point, 11 runs: from 38 s (32 atoms, 49 k-points, cell with vacuum) to 3.4 min (64 atoms, 24 k-points, cell with vacuum) on 16 vCPUs (Intel Xeon), summing to 16 min.", "Together these used 9.8 vCPU-hours.", "These runs were for 7 cuts of its faces together."]}}